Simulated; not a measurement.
{"formula": "LaRh2Sn2", "space_group": "P4/nmm", "property": "electron–phonon coupling and superconductivity", "method": {"name": "Harmonic phonons and their coupling to the electrons by linear response in PBEsol, with spin–orbit coupling, and then the isotropic Eliashberg equations, with an assumed μ* of 0.13, the conventional value (arXiv:cond-mat/9604124), which we take at the phonons' root mean square energy", "program": "dft", "known_error": "In our tests on 11 heavy superconductors it gave 0.4 to 3.4 times the measured transition temperatures, and typically 0.8 times."}, "notes": ["The mesh of phonons stands for a supercell 13 Å wide. The electrons' smearing of 0.4 eV, with which the phonons were calculated, can hide a weak charge-density wave. For the sums over the Fermi surface, the phonons and their coupling were interpolated onto a much denser mesh.", "Our own script gets the gap at 0 K, which is Δ and not 2Δ, from the isotropic transition by Mitrović's fit, the coherence length from that gap, and the penetration depth from λ and the plasma energy, as means over directions for a crystal without defects.", "It's in PBEsol since we don't run r²SCAN's linear response with spin–orbit coupling."], "caution": "Some of these results are doubtful; see the notes after them.", "values": {"electron_phonon_coupling_lambda": 0.62, "lambda_by_the_element_that_moves": {"La": 0.18, "Rh": 0.22, "Sn": 0.23}, "three_lowest_branches_share_of_lambda_percent": 33, "most_strongly_coupled_share_of_the_zone_that_gives_half_of_lambda_percent": 44, "superconducting_temperature_K": 1.7, "superconducting_temperature_at_other_mu_star_K": {"0.10": 2.4, "0.16": 1.1}, "superconducting_temperature_anisotropic_K": 1.8, "superconducting_temperature_by_mcmillans_formula_K": 1.9, "superconducting_temperature_by_allen_and_dynes_formula_K": 1.9, "superconducting_gap_meV": 0.26, "gap_spread_percent": 45, "london_penetration_depth_nm": 66, "coherence_length_nm": 210, "sommerfeld_coefficient_with_phonon_enhancement_mJ_per_K2_per_mol_of_formula_units": 13, "states_of_both_spins_at_fermi_level_per_eV_per_atom": 0.69, "plasma_energy_eV": 3.8, "root_mean_square_fermi_speed_1e6_m_per_s": 0.42, "coupling_weighted_logarithmic_mean_phonon_energy_meV": 8.7, "coupling_weighted_root_mean_square_phonon_energy_meV": 12, "lambda_times_mean_square_phonon_energy_meV2": 84, "phonon_energy_below_which_half_of_lambda_lies_meV": 8.3, "highest_phonon_energy_meV": 29}, "structure": {"origin_choice": 2, "cell": {"a": 4.511, "c": 10.726}, "sites": [["La", "2c", 0.25, 0.25, 0.2497], ["Rh", "2a", 0.75, 0.25, 0], ["Rh", "2c", 0.25, 0.25, 0.6313], ["Sn", "2b", 0.75, 0.25, 0.5], ["Sn", "2c", 0.25, 0.25, 0.8727]], "relaxed_in": "r²SCAN", "starting_structure": "a calculated one from the Open Quantum Materials Database"}, "ground_state": {"method": "r²SCAN", "program": "dft", "energy_above_hull_meV_per_atom": 0, "magnetic_order": "none"}, "notes_on_the_results": {"notes": ["The values aren't for the structure given, but for the one to which it relaxes again in PBEsol without spin–orbit coupling, where its volume is 2.3% smaller.", "The density of states is averaged over much less than 0.1 eV, and a mean over that range differs from it.", "The anisotropic transition temperature is from equations that let the gap vary over the Fermi surface, and follow the density of states away from the Fermi level. At a quarter of that temperature, the middle 90% of the states at the Fermi level have gaps of 0.18 to 0.30 meV, a spread of 45% of their mean.", "With an eighth of the points on the mesh for the Fermi surface, λ comes out within 1%, and the transition within 0.1 K. The density of states on the mesh for the Fermi surface is 6% above the converged one, so λ is probably about as much too high. The figure that is given for the states at the Fermi level is the converged one, and not the mesh's. There were 2 runs, in which the phonons' mesh, the k-points and the Fermi surface's mesh stood for supercells of the following widths. At 13, 38 and 101 Å, the Fermi surface wasn't well resolved, and λ was 0.62. The run at 13, 38 and 152 Å gave this result. The phonons' own mesh wasn't refined. At q = (0, 0, 0.5), q = (0.5, 0, 0.5) and q = (0.5, 0.5, 0.5) in the reciprocal axes of the cell that is given, where a distortion would double the primitive cell, the phonons are merely interpolated, so an instability there could be missed."]}, "run_times": {"this_property": ["PBEsol single point, 2 runs (10 atoms): 8 s (75 k-points) and 15 s (432 k-points) on 4 vCPUs (Intel Xeon).", "PBEsol relaxation (10 atoms, 192 k-points, 5 steps): 27 s on 4 vCPUs (Intel Xeon).", "PBEsol+SOC DFPT electron–phonon coupling with its ground state, Boltzmann resistivity and Eliashberg equations, 2 runs (10 atoms, 216 k-points, 8-point q-mesh): 2.6 h (4,096-point fine k- and q-mesh) and 3.0 h (13,824-point fine k- and q-mesh) on 60 vCPUs (Intel Xeon).", "Together these used 334 vCPU-hours."]}}